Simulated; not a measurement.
{"material": "IrSn on BAs(110)", "family": "metallic compounds on III–V and II–VI semiconductors", "design": {"semiconductor": "BAs", "face": "(110)", "contact": "IrSn"}, "name": "IrSn on BAs(110)", "semiconductor": "BAs", "semiconductor_face": "(110)", "contact": "IrSn", "contact_structure": "relaxed from COD 1522618", "contact_space_group": "P6_3/mmc", "spin": "none, so any magnetic order is left out", "terminating_element": null, "segregated_element": null, "method": "Periodic cells of alternating semiconductor and contact, each with two interfaces and its own orientation of the contact, which takes the strain. The learned potential PET-MAD chose each cell's endings and arrangement. Our DFT code then relaxed all but the semiconductor's middle in r²SCAN (PAW, 480 eV). A barrier joins r²SCAN's Fermi level to the bulk's HSE06 band edges through the electrostatic potential in that middle, with spin–orbit coupling in the valence edge. It and the interface energy are means of the cell's two interfaces. The interface energy is against the bulk semiconductor and the strained contact, whose strain energy is the learned potential's, at the chemical potentials given, which are in the middle of any range that is left free, and against the pure element for any added atoms. That with no reservoir has each cell at the potentials that favour it least, of those that the two crystals allow. A relaxation has settled once its forces are under 0.12 eV/Å and the next step promises under 0.03 eV, or once they are under 0.35 eV/Å and two steps have gained under 0.03 eV.", "check_against_measurements": {"summary": "This method failed its comparison with measurements on such contacts. Against 47 published barriers of cleanly laid contacts on III–V crystals, nearly all pure metals and two on an antimony-covered face, it was 0.30 eV off (root mean square), and 0.19 eV too low on average. The difference between two contacts on one crystal was 0.22 eV off, which is worse than the 0.17 eV of predicting none, though the difference between two semiconductors under one metal did beat that. These compounds, the ordered alloys and interface energies are unchecked. So these values are this method's, and aren't known to be a real contact's.", "properties": {}}, "notes": ["arsenic's chemical potential is against its layers as r²SCAN relaxed them, which lie much further apart than in grey arsenic", "every interface is clean and at 0 K; the search lets the outer 3 to 4 Å of each crystal mix, which for a reactive metal can take up most or all of the contact, as that may be only 11 Å thick", "the search is short and can miss the lowest arrangement, and the barriers have no image lowering or band bending", "the k-mesh is shifted to leave out the zone's centre, so states at a band's very edge aren't sampled; a negative barrier means that the Fermi level lies in the band, and its size is rough", "VASP supplied the band edges' small steps from the k-mesh to the true extrema, and the spin–orbit shift"], "caution": "Some of these results are doubtful; see the notes after them.", "electron_barrier_eV": 1.53, "hole_barrier_eV": 0.23, "hse06_band_gap_eV": 1.76, "interface_energy_J_per_m2": 1.15, "interface_energy_with_no_reservoir_J_per_m2": 1.36, "values_are": "means over the cells", "cells_without_a_result": 0, "barrier_standard_error_eV": 0.08, "barrier_standard_error_is": "from the difference between a cell's two interfaces", "chemical_potentials_against_the_elements_eV": {"B": -0.1, "As": -0.1, "Ir": -0.32, "Sn": -0.32}, "cells": [{"contact_face": "(10-10)", "contact_strains_percent": [-1.9, -2.0], "area_angstrom2": 64.8, "formula": "As56B54Ir30Sn24", "electron_barrier_eV": 1.52, "hole_barrier_eV": 0.24, "interface_energy_J_per_m2": 0.99, "k_mesh": [4, 4, 1], "largest_force_eV_per_angstrom": 0.075, "relaxation_settled": true, "thickest_mixed_layer_angstrom": 0.0, "contact_atoms": 54, "contact_atoms_over_3.6_angstrom_from_the_semiconductors": 36, "structure_from_the_learned_potential": {"lattice_angstrom": [[6.769, 0.0, 0.0], [0.0, 9.573, 0.0], [-2.82, 3.984, 39.466]], "species": ["Sn", "Sn", "Sn", "Sn", "Sn", "Sn", "Ir", "Ir", "Ir", "Ir", "Ir", "Ir", "B", "As", "B", "As", "B", "As", "As", "As", "B", "As", "As", "B", "As", "B", "B", "As", "B", "B", "As", "As", "B", "B", "As", "B", "As", "As", "As", "B", "B", "As", "B", "B", "As", "B", "As", "B", "As", "B", "As", "B", "As", "B", "As", "B", "As", "B", "As", "B", "As", "B", "As", "B", "As", "B", "As", "B", "As", "B", "As", "B", "As", "B", "As", "B", "As", "B", "As", "B", "As", "B", "As", "B", "As", "B", "As", "B", "As", "B", "As", "B", "As", "B", "As", "B", "As", "B", "As", "B", "As", "B", "As", "As", "B", "B", "As", "B", "As", "B", "B", "As", "As", "B", "As", "As", "As", "B", "As", "B", "As", "B", "Ir", "Ir", "Ir", "Ir", "Ir", "Ir", "Sn", "Sn", "Sn", "Sn", "Sn", "Sn", "Ir", "Ir", "Ir", "Ir", "Ir", "Ir", "Sn", "Sn", "Sn", "Sn", "Sn", "Sn", "Ir", "Ir", "Ir", "Ir", "Ir", "Ir", "Sn", "Sn", "Sn", "Sn", "Sn", "Sn", "Ir", "Ir", "Ir", "Ir", "Ir", "Ir"], "cartesian_positions_angstrom": [[5.849, 0.677, -15.803], [3.608, 3.896, -15.834], [1.217, 7.005, -15.795], [2.603, 0.674, -14.905], [4.376, 6.984, -14.626], [0.375, 3.872, -14.588], [2.605, 2.946, -13.444], [0.351, 1.04, -13.397], [4.764, 4.502, -13.401], [2.179, 8.166, -13.395], [6.756, 6.606, -13.361], [4.775, 9.341, -13.307], [0.028, 8.649, -12.639], [5.076, 2.104, -12.428], [3.07, 4.483, -12.072], [1.968, 6.218, -11.977], [3.204, 9.284, -11.911], [1.971, 1.395, -11.719], [5.674, 5.606, -11.515], [0.053, 8.334, -10.316], [5.022, 2.505, -10.272], [3.453, 8.287, -10.14], [3.327, 3.699, -10.139], [1.733, 7.126, -10.12], [6.691, 3.709, -10.076], [5.178, 7.077, -10.07], [1.664, 2.5, -10.048], [5.084, 1.208, -8.602], [6.774, 9.567, -8.578], [3.413, -0.002, -8.498], [1.685, 1.195, -8.46], [1.69, 5.981, -8.428], [3.386, 4.821, -8.417], [6.764, 4.796, -8.355], [5.085, 5.985, -8.353], [5.085, 2.374, -6.825], [6.764, 8.402, -6.814], [3.387, 8.406, -6.77], [3.39, 3.572, -6.774], [1.69, 7.205, -6.771], [1.698, 2.369, -6.75], [0.01, 3.564, -6.733], [5.074, 7.21, -6.727], [0.001, 0.003, -5.092], [5.08, 5.988, -5.063], [0.001, 4.784, -5.065], [5.077, 1.197, -5.098], [3.385, 0.005, -5.07], [1.692, 5.991, -5.082], [3.388, 4.783, -5.081], [1.696, 1.193, -5.063], [1.692, 2.393, -3.384], [0.0, 8.376, -3.384], [1.692, 7.18, -3.384], [0.0, 3.59, -3.384], [5.077, 2.393, -3.384], [3.384, 8.376, -3.384], [5.077, 7.18, -3.384], [3.384, 3.59, -3.384], [3.384, 4.786, -1.692], [1.692, 1.197, -1.692], [3.384, 0.0, -1.692], [1.692, 5.983, -1.692], [0.0, 4.786, -1.692], [5.077, 1.197, -1.692], [0.0, 0.0, -1.692], [5.077, 5.983, -1.692], [5.077, 7.18, 0.0], [3.384, 3.59, 0.0], [5.077, 2.393, 0.0], [3.384, 8.376, 0.0], [1.692, 7.18, 0.0], [0.0, 3.59, 0.0], [1.692, 2.393, 0.0], [0.0, 8.376, 0.0], [0.0, 0.0, 1.692], [5.077, 5.983, 1.692], [0.0, 4.786, 1.692], [5.077, 1.197, 1.692], [3.384, 0.0, 1.692], [1.692, 5.983, 1.692], [3.384, 4.786, 1.692], [1.692, 1.197, 1.692], [1.692, 2.393, 3.384], [0.0, 8.376, 3.384], [1.692, 7.18, 3.384], [0.0, 3.59, 3.384], [5.077, 2.393, 3.384], [3.384, 8.376, 3.384], [5.077, 7.18, 3.384], [3.384, 3.59, 3.384], [3.386, 4.764, 5.065], [1.682, 1.222, 5.114], [3.377, 0.023, 5.073], [1.696, 5.954, 5.045], [0.003, 4.761, 5.123], [5.075, 1.222, 5.08], [-0.006, 0.03, 5.04], [5.079, 5.964, 5.079], [1.679, 7.185, 6.666], [0.001, 8.374, 6.663], [5.07, 7.211, 6.725], [3.374, 8.371, 6.732], [3.371, 3.583, 6.769], [5.099, 2.387, 6.807], [1.69, 2.38, 6.883], [0.001, 3.596, 6.903], [3.345, 4.888, 8.356], [1.605, 6.098, 8.388], [0.09, 9.464, 8.378], [3.417, 9.514, 8.426], [5.009, 6.085, 8.445], [5.135, 1.102, 8.449], [6.706, 4.893, 8.577], [1.736, 1.146, 8.624], [0.586, 7.995, 9.827], [3.653, 3.784, 10.027], [4.881, 2.094, 10.222], [3.651, 8.606, 10.284], [4.753, 6.872, 10.379], [6.761, 4.488, 10.734], [1.715, 1.461, 10.955], [6.457, 2.154, 11.612], [1.669, 8.99, 11.672], [6.449, 6.885, 11.71], [3.864, 0.974, 11.708], [2.033, 3.424, 11.705], [4.289, 5.334, 11.751], [2.068, 6.272, 12.888], [6.062, 9.373, 12.954], [4.281, 3.057, 13.216], [2.893, 9.403, 14.115], [5.28, 6.289, 14.142], [0.756, 3.066, 14.113], [2.989, 2.21, 15.376], [5.182, 8.693, 15.37], [0.789, 5.478, 15.23], [5.292, 3.885, 15.426], [0.657, 0.686, 15.284], [2.994, 7.024, 15.35], [5.232, 1.49, 16.613], [0.715, 7.866, 16.554], [2.985, 4.623, 16.557], [6.488, 4.72, 17.64], [1.791, 1.454, 17.64], [4.114, 7.808, 17.696], [1.89, 3.846, 18.882], [4.083, 0.665, 18.885], [6.407, 7.06, 18.911], [4.178, 5.382, 18.857], [6.345, 2.314, 18.895], [1.854, 8.66, 18.896], [4.072, 3.007, 20.168], [6.345, 9.478, 20.1], [1.978, 6.278, 20.095], [5.252, 6.206, 21.189], [0.749, 3.082, 21.18], [2.974, 9.45, 21.239], [0.792, 5.484, 22.343], [2.93, 2.271, 22.515], [5.264, 8.606, 22.425], [3.058, 7.058, 22.517], [5.265, 3.802, 22.403], [0.684, 0.712, 22.423]]}, "structure_relaxed_in_r2scan": {"lattice_angstrom": [[6.769, 0.0, 0.0], [0.0, 9.573, 0.0], [-2.828, 3.994, 39.472]], "species": ["Sn", "Sn", "Sn", "Sn", "Sn", "Sn", "Ir", "Ir", "Ir", "Ir", "Ir", "Ir", "B", "As", "B", "As", "B", "As", "As", "As", "B", "As", "As", "B", "As", "B", "B", "As", "B", "B", "As", "As", "B", "B", "As", "B", "As", "As", "As", "B", "B", "As", "B", "B", "As", "B", "As", "B", "As", "B", "As", "B", "As", "B", "As", "B", "As", "B", "As", "B", "As", "B", "As", "B", "As", "B", "As", "B", "As", "B", "As", "B", "As", "B", "As", "B", "As", "B", "As", "B", "As", "B", "As", "B", "As", "B", "As", "B", "As", "B", "As", "B", "As", "B", "As", "B", "As", "B", "As", "B", "As", "B", "As", "As", "B", "B", "As", "B", "As", "B", "B", "As", "As", "B", "As", "As", "As", "B", "As", "B", "As", "B", "Ir", "Ir", "Ir", "Ir", "Ir", "Ir", "Sn", "Sn", "Sn", "Sn", "Sn", "Sn", "Ir", "Ir", "Ir", "Ir", "Ir", "Ir", "Sn", "Sn", "Sn", "Sn", "Sn", "Sn", "Ir", "Ir", "Ir", "Ir", "Ir", "Ir", "Sn", "Sn", "Sn", "Sn", "Sn", "Sn", "Ir", "Ir", "Ir", "Ir", "Ir", "Ir"], "cartesian_positions_angstrom": [[5.87, 0.672, -15.802], [3.614, 3.897, -15.851], [1.191, 6.99, -15.823], [2.593, 0.657, -14.917], [4.365, 6.976, -14.625], [0.39, 3.882, -14.576], [2.63, 2.937, -13.47], [0.349, 1.054, -13.398], [4.744, 4.52, -13.415], [2.165, 8.178, -13.39], [6.777, 6.606, -13.38], [4.807, 9.292, -13.279], [0.025, 8.656, -12.622], [5.072, 2.077, -12.426], [3.073, 4.472, -12.087], [1.969, 6.201, -11.98], [3.186, 9.288, -11.92], [1.985, 1.407, -11.728], [5.676, 5.624, -11.537], [0.043, 8.323, -10.305], [5.028, 2.501, -10.28], [3.45, 8.276, -10.153], [3.338, 3.688, -10.142], [1.727, 7.12, -10.132], [6.694, 3.711, -10.092], [5.167, 7.07, -10.075], [1.663, 2.5, -10.06], [5.085, 1.207, -8.596], [6.765, 9.562, -8.569], [3.411, -0.006, -8.508], [1.677, 1.194, -8.465], [1.688, 5.982, -8.43], [3.382, 4.819, -8.416], [6.759, 4.796, -8.367], [5.084, 5.986, -8.357], [5.079, 2.377, -6.822], [6.765, 8.401, -6.806], [3.386, 8.404, -6.773], [3.386, 3.574, -6.772], [1.689, 7.204, -6.769], [1.696, 2.368, -6.752], [0.004, 3.565, -6.74], [5.076, 7.211, -6.729], [-0.001, 0.002, -5.09], [5.077, 5.988, -5.065], [-0.0, 4.784, -5.067], [5.077, 1.196, -5.099], [3.384, 0.005, -5.073], [1.692, 5.989, -5.081], [3.386, 4.783, -5.08], [1.693, 1.191, -5.064], [1.692, 2.393, -3.384], [0.0, 8.376, -3.384], [1.692, 7.18, -3.384], [0.0, 3.59, -3.384], [5.077, 2.393, -3.384], [3.384, 8.376, -3.384], [5.077, 7.18, -3.384], [3.384, 3.59, -3.384], [3.384, 4.786, -1.692], [1.692, 1.197, -1.692], [3.384, 0.0, -1.692], [1.692, 5.983, -1.692], [0.0, 4.786, -1.692], [5.077, 1.197, -1.692], [0.0, 0.0, -1.692], [5.077, 5.983, -1.692], [5.077, 7.18, 0.0], [3.384, 3.59, 0.0], [5.077, 2.393, 0.0], [3.384, 8.376, 0.0], [1.692, 7.18, 0.0], [0.0, 3.59, 0.0], [1.692, 2.393, 0.0], [0.0, 8.376, 0.0], [0.0, 0.0, 1.692], [5.077, 5.983, 1.692], [0.0, 4.786, 1.692], [5.077, 1.197, 1.692], [3.384, 0.0, 1.692], [1.692, 5.983, 1.692], [3.384, 4.786, 1.692], [1.692, 1.197, 1.692], [1.692, 2.393, 3.384], [0.0, 8.376, 3.384], [1.692, 7.18, 3.384], [0.0, 3.59, 3.384], [5.077, 2.393, 3.384], [3.384, 8.376, 3.384], [5.077, 7.18, 3.384], [3.384, 3.59, 3.384], [3.386, 4.762, 5.069], [1.686, 1.22, 5.109], [3.379, 0.02, 5.074], [1.693, 5.955, 5.05], [0.001, 4.763, 5.12], [5.078, 1.22, 5.083], [-0.001, 0.029, 5.042], [5.078, 5.964, 5.076], [1.68, 7.185, 6.676], [0.005, 8.376, 6.669], [5.073, 7.206, 6.722], [3.379, 8.372, 6.736], [3.367, 3.582, 6.775], [5.101, 2.383, 6.818], [1.687, 2.376, 6.875], [0.007, 3.595, 6.899], [3.351, 4.886, 8.37], [1.614, 6.1, 8.401], [0.088, 9.458, 8.388], [3.417, 9.509, 8.439], [5.028, 6.075, 8.448], [5.14, 1.091, 8.462], [6.718, 4.889, 8.586], [1.733, 1.14, 8.614], [0.596, 8.008, 9.846], [3.671, 3.791, 10.036], [4.868, 2.097, 10.232], [3.659, 8.59, 10.289], [4.764, 6.858, 10.39], [6.75, 4.464, 10.738], [1.716, 1.471, 10.932], [6.495, 2.097, 11.583], [1.697, 8.987, 11.688], [6.426, 6.914, 11.728], [3.849, 0.989, 11.704], [2.032, 3.444, 11.707], [4.318, 5.322, 11.776], [2.084, 6.28, 12.874], [6.056, 9.365, 12.952], [4.284, 3.047, 13.22], [2.858, 9.392, 14.133], [5.289, 6.305, 14.158], [0.767, 3.065, 14.106], [2.994, 2.2, 15.378], [5.168, 8.725, 15.368], [0.81, 5.486, 15.244], [5.304, 3.889, 15.411], [0.649, 0.704, 15.325], [3.003, 7.029, 15.383], [5.231, 1.508, 16.629], [0.704, 7.862, 16.542], [2.995, 4.612, 16.546], [6.483, 4.716, 17.64], [1.797, 1.462, 17.653], [4.119, 7.812, 17.705], [1.893, 3.861, 18.875], [4.079, 0.658, 18.888], [6.409, 7.058, 18.908], [4.176, 5.388, 18.86], [6.354, 2.31, 18.913], [1.848, 8.663, 18.891], [4.076, 3.008, 20.15], [6.351, 9.473, 20.091], [1.978, 6.286, 20.106], [5.252, 6.198, 21.193], [0.75, 3.107, 21.175], [2.962, 9.454, 21.25], [0.803, 5.49, 22.368], [2.916, 2.292, 22.482], [5.268, 8.612, 22.396], [3.072, 7.076, 22.515], [5.268, 3.795, 22.387], [0.67, 0.741, 22.43]]}}, {"contact_face": "(0001)", "contact_strains_percent": [-2.0, -4.0], "area_angstrom2": 64.8, "formula": "As53B49Ir29Sn25", "electron_barrier_eV": 1.39, "hole_barrier_eV": 0.37, "interface_energy_J_per_m2": 1.25, "rough_electron_barriers_at_the_semiconductors_upper_and_lower_faces_from_the_field_in_its_middle_eV": [1.14, 1.65], "k_mesh": [4, 4, 1], "largest_force_eV_per_angstrom": 0.054, "relaxation_settled": true, "thickest_mixed_layer_angstrom": 0.0, "contact_atoms": 54, "contact_atoms_over_3.6_angstrom_from_the_semiconductors": 35, "structure_from_the_learned_potential": {"lattice_angstrom": [[-6.769, 0.0, 0.0], [-3.384, -9.573, 0.0], [-0.121, 0.215, 37.916]], "species": ["Ir", "Ir", "Ir", "Ir", "Ir", "Sn", "Sn", "Sn", "Sn", "Sn", "Ir", "Ir", "Ir", "Ir", "Ir", "As", "As", "As", "As", "B", "B", "As", "B", "B", "As", "B", "As", "As", "B", "B", "As", "As", "As", "B", "B", "As", "B", "B", "As", "B", "As", "B", "As", "B", "As", "B", "As", "B", "As", "B", "As", "B", "As", "B", "As", "B", "As", "B", "As", "B", "As", "B", "As", "B", "As", "B", "As", "B", "As", "B", "As", "B", "As", "B", "As", "B", "As", "B", "As", "B", "As", "B", "As", "B", "As", "B", "As", "B", "As", "B", "As", "B", "As", "B", "B", "As", "As", "B", "As", "B", "As", "As", "As", "B", "As", "B", "B", "B", "As", "B", "B", "As", "As", "As", "As", "As", "B", "Ir", "Ir", "Ir", "Ir", "Sn", "Sn", "Sn", "Sn", "Sn", "Ir", "Ir", "Ir", "Ir", "Ir", "Sn", "Sn", "Sn", "Sn", "Sn", "Ir", "Ir", "Ir", "Ir", "Ir", "Sn", "Sn", "Sn", "Sn", "Sn", "Ir", "Ir", "Ir", "Ir", "Ir", "Sn", "Sn", "Sn", "Sn", "Sn"], "cartesian_positions_angstrom": [[-8.425, -8.185, -14.649], [-1.192, -0.228, -14.484], [-5.15, -5.876, -14.49], [-4.952, -2.117, -14.317], [-1.372, -4.178, -14.421], [-2.773, -6.202, -13.29], [-6.246, -8.006, -13.282], [-2.538, -2.032, -13.086], [-5.774, -0.157, -12.708], [-6.059, -4.057, -12.704], [-1.84, -4.129, -11.644], [-4.814, -2.197, -11.229], [-5.028, -6.331, -11.597], [-4.665, -9.238, -11.571], [-9.198, -7.272, -10.745], [-7.122, -5.781, -10.379], [-2.966, -0.962, -10.227], [-3.445, -5.182, -10.245], [-6.858, -1.3, -10.145], [-4.471, -7.761, -10.183], [-1.677, -2.632, -10.095], [-8.488, -8.413, -8.615], [-6.702, -9.512, -8.472], [-6.823, -4.787, -8.513], [-5.138, -3.467, -8.608], [-6.725, -0.118, -8.372], [-4.98, -8.397, -8.354], [-1.708, -3.558, -8.314], [-3.445, -4.644, -8.313], [-8.464, -7.189, -6.864], [-6.755, -5.997, -6.826], [-3.388, -1.172, -6.786], [-3.39, -5.979, -6.771], [-5.054, -7.171, -6.733], [-5.083, -2.378, -6.789], [-6.751, -1.218, -6.693], [-1.686, -2.36, -6.686], [-6.768, -4.8, -5.102], [-8.462, -8.355, -5.107], [-3.374, -4.793, -5.07], [-5.078, -8.375, -5.06], [-3.397, 0.009, -5.08], [-5.067, -3.602, -5.103], [-6.76, 0.014, -5.054], [-1.691, -3.594, -5.051], [-5.077, -2.393, -3.384], [-6.769, -5.983, -3.384], [-1.692, -2.393, -3.384], [-3.384, -5.983, -3.384], [-5.077, -7.18, -3.384], [-3.384, -1.197, -3.384], [-8.461, -7.18, -3.384], [-6.769, -1.197, -3.384], [-3.384, 0.0, -1.692], [-5.077, -3.59, -1.692], [-6.769, 0.0, -1.692], [-1.692, -3.59, -1.692], [-3.384, -4.786, -1.692], [-5.077, -8.376, -1.692], [-6.769, -4.786, -1.692], [-8.461, -8.376, -1.692], [-5.077, -7.18, 0.0], [-3.384, -1.197, 0.0], [-8.461, -7.18, 0.0], [-6.769, -1.197, 0.0], [-1.692, -2.393, 0.0], [-3.384, -5.983, 0.0], [-5.077, -2.393, 0.0], [-6.769, -5.983, 0.0], [-3.384, -4.786, 1.692], [-5.077, -8.376, 1.692], [-6.769, -4.786, 1.692], [-8.461, -8.376, 1.692], [-6.769, 0.0, 1.692], [-1.692, -3.59, 1.692], [-3.384, 0.0, 1.692], [-5.077, -3.59, 1.692], [-1.692, -2.393, 3.384], [-3.384, -5.983, 3.384], [-5.077, -2.393, 3.384], [-6.769, -5.983, 3.384], [-8.461, -7.18, 3.384], [-6.769, -1.197, 3.384], [-5.077, -7.18, 3.384], [-3.384, -1.197, 3.384], [-6.77, 0.01, 5.068], [-1.694, -3.601, 5.056], [-3.388, 0.007, 5.077], [-5.078, -3.601, 5.074], [-6.772, -4.799, 5.091], [-8.462, -8.37, 5.071], [-3.384, -4.797, 5.082], [-5.079, -8.37, 5.086], [-1.693, -2.382, 6.7], [-5.086, -2.371, 6.738], [-6.78, -1.2, 6.735], [-3.379, -1.2, 6.756], [-8.464, -7.183, 6.78], [-3.395, -5.986, 6.793], [-5.076, -7.174, 6.795], [-6.765, -5.993, 6.81], [-1.701, -3.547, 8.358], [-8.459, -8.483, 8.39], [-3.382, -4.718, 8.412], [-5.099, -3.552, 8.441], [-6.803, -4.747, 8.458], [-0.025, -0.052, 8.444], [-3.344, -0.028, 8.467], [-5.058, -8.356, 8.489], [-5.229, -2.407, 10.109], [-1.709, -2.633, 10.172], [-6.945, -1.182, 10.236], [-3.089, -1.05, 10.294], [-3.264, -5.406, 10.349], [-6.919, -5.49, 10.418], [-8.514, -7.32, 10.486], [-4.992, -7.805, 10.489], [-1.726, -4.085, 11.772], [-5.025, -6.221, 11.782], [-4.922, -9.301, 11.795], [-4.816, -1.768, 11.897], [-6.056, -3.892, 12.98], [-2.614, -1.981, 13.347], [-9.49, -9.438, 13.281], [-6.394, -7.835, 13.385], [-2.873, -5.935, 13.454], [-1.44, -4.003, 14.644], [-5.103, -1.964, 14.678], [-5.249, -5.795, 14.704], [-1.543, -0.039, 14.807], [-8.417, -7.714, 14.93], [-3.855, -0.168, 16.193], [-3.951, -7.592, 16.267], [-7.278, -5.781, 16.394], [-3.819, -3.917, 15.888], [-7.247, -2.035, 16.239], [-4.908, -2.18, 17.609], [-1.62, -0.031, 17.642], [-8.41, -7.799, 17.676], [-4.958, -5.59, 17.658], [-1.851, -3.871, 17.637], [-6.095, -0.269, 18.985], [-6.123, -7.604, 19.124], [-2.782, -5.891, 19.166], [-6.371, -3.815, 19.062], [-2.774, -1.892, 19.129], [-4.967, -2.087, 20.595], [-1.498, -0.038, 20.505], [-8.462, -7.933, 20.51], [-5.06, -5.545, 20.55], [-1.766, -3.873, 20.573], [-3.672, -0.199, 22.012], [-4.019, -7.528, 21.904], [-7.403, -5.922, 21.884], [-3.828, -3.817, 22.243], [-7.215, -2.023, 21.986]]}, "structure_relaxed_in_r2scan": {"lattice_angstrom": [[-6.769, 0.0, 0.0], [-3.384, -9.573, 0.0], [-0.125, 0.2, 37.929]], "species": ["Ir", "Ir", "Ir", "Ir", "Ir", "Sn", "Sn", "Sn", "Sn", "Sn", "Ir", "Ir", "Ir", "Ir", "Ir", "As", "As", "As", "As", "B", "B", "As", "B", "B", "As", "B", "As", "As", "B", "B", "As", "As", "As", "B", "B", "As", "B", "B", "As", "B", "As", "B", "As", "B", "As", "B", "As", "B", "As", "B", "As", "B", "As", "B", "As", "B", "As", "B", "As", "B", "As", "B", "As", "B", "As", "B", "As", "B", "As", "B", "As", "B", "As", "B", "As", "B", "As", "B", "As", "B", "As", "B", "As", "B", "As", "B", "As", "B", "As", "B", "As", "B", "As", "B", "B", "As", "As", "B", "As", "B", "As", "As", "As", "B", "As", "B", "B", "B", "As", "B", "B", "As", "As", "As", "As", "As", "B", "Ir", "Ir", "Ir", "Ir", "Sn", "Sn", "Sn", "Sn", "Sn", "Ir", "Ir", "Ir", "Ir", "Ir", "Sn", "Sn", "Sn", "Sn", "Sn", "Ir", "Ir", "Ir", "Ir", "Ir", "Sn", "Sn", "Sn", "Sn", "Sn", "Ir", "Ir", "Ir", "Ir", "Ir", "Sn", "Sn", "Sn", "Sn", "Sn"], "cartesian_positions_angstrom": [[-8.449, -8.19, -14.667], [-1.168, -0.212, -14.505], [-5.189, -5.853, -14.495], [-4.96, -2.11, -14.35], [-1.346, -4.174, -14.444], [-2.785, -6.183, -13.312], [-6.253, -7.995, -13.329], [-2.521, -2.024, -13.078], [-5.783, -0.153, -12.698], [-6.06, -4.043, -12.685], [-1.833, -4.151, -11.634], [-4.83, -2.174, -11.267], [-5.041, -6.357, -11.586], [-4.713, -9.243, -11.607], [-9.114, -7.27, -10.762], [-7.109, -5.766, -10.368], [-2.99, -0.962, -10.226], [-3.448, -5.228, -10.247], [-6.887, -1.282, -10.155], [-4.493, -7.78, -10.208], [-1.691, -2.626, -10.091], [-8.49, -8.409, -8.603], [-6.711, -9.517, -8.468], [-6.816, -4.791, -8.507], [-5.141, -3.474, -8.587], [-6.725, -0.119, -8.391], [-4.98, -8.411, -8.361], [-1.714, -3.576, -8.318], [-3.456, -4.66, -8.328], [-8.47, -7.186, -6.865], [-6.76, -5.999, -6.821], [-3.39, -1.175, -6.782], [-3.396, -5.98, -6.77], [-5.057, -7.175, -6.734], [-5.084, -2.385, -6.79], [-6.752, -1.215, -6.698], [-1.69, -2.364, -6.691], [-6.77, -4.798, -5.099], [-8.462, -8.358, -5.108], [-3.377, -4.795, -5.07], [-5.079, -8.375, -5.061], [-3.395, 0.007, -5.079], [-5.069, -3.605, -5.099], [-6.763, 0.015, -5.054], [-1.694, -3.594, -5.051], [-5.077, -2.393, -3.384], [-6.769, -5.983, -3.384], [-1.692, -2.393, -3.384], [-3.384, -5.983, -3.384], [-5.077, -7.18, -3.384], [-3.384, -1.197, -3.384], [-8.461, -7.18, -3.384], [-6.769, -1.197, -3.384], [-3.384, 0.0, -1.692], [-5.077, -3.59, -1.692], [-6.769, 0.0, -1.692], [-1.692, -3.59, -1.692], [-3.384, -4.786, -1.692], [-5.077, -8.376, -1.692], [-6.769, -4.786, -1.692], [-8.461, -8.376, -1.692], [-5.077, -7.18, 0.0], [-3.384, -1.197, 0.0], [-8.461, -7.18, 0.0], [-6.769, -1.197, 0.0], [-1.692, -2.393, 0.0], [-3.384, -5.983, 0.0], [-5.077, -2.393, 0.0], [-6.769, -5.983, 0.0], [-3.384, -4.786, 1.692], [-5.077, -8.376, 1.692], [-6.769, -4.786, 1.692], [-8.461, -8.376, 1.692], [-6.769, 0.0, 1.692], [-1.692, -3.59, 1.692], [-3.384, 0.0, 1.692], [-5.077, -3.59, 1.692], [-1.692, -2.393, 3.384], [-3.384, -5.983, 3.384], [-5.077, -2.393, 3.384], [-6.769, -5.983, 3.384], [-8.461, -7.18, 3.384], [-6.769, -1.197, 3.384], [-5.077, -7.18, 3.384], [-3.384, -1.197, 3.384], [-6.768, 0.012, 5.07], [-1.692, -3.598, 5.057], [-3.385, 0.008, 5.077], [-5.076, -3.598, 5.075], [-6.77, -4.797, 5.092], [-8.459, -8.367, 5.075], [-3.383, -4.796, 5.085], [-5.077, -8.368, 5.086], [-1.689, -2.384, 6.71], [-5.082, -2.37, 6.739], [-6.775, -1.196, 6.744], [-3.374, -1.2, 6.759], [-8.462, -7.181, 6.783], [-3.391, -5.986, 6.796], [-5.074, -7.176, 6.792], [-6.761, -5.99, 6.811], [-1.691, -3.557, 8.373], [-8.458, -8.473, 8.399], [-3.379, -4.728, 8.428], [-5.086, -3.544, 8.442], [-6.786, -4.752, 8.472], [-0.026, -0.046, 8.452], [-3.353, -0.042, 8.472], [-5.066, -8.371, 8.489], [-5.252, -2.352, 10.078], [-1.699, -2.626, 10.191], [-6.927, -1.186, 10.231], [-3.062, -1.051, 10.297], [-3.241, -5.434, 10.36], [-6.917, -5.504, 10.424], [-8.505, -7.338, 10.521], [-4.991, -7.806, 10.516], [-1.718, -4.112, 11.752], [-5.021, -6.196, 11.767], [-4.954, -9.298, 11.833], [-4.756, -1.738, 11.874], [-6.024, -3.862, 12.87], [-2.623, -1.98, 13.39], [-9.486, -9.49, 13.289], [-6.353, -7.831, 13.475], [-2.885, -5.929, 13.518], [-1.358, -3.973, 14.572], [-5.148, -2.039, 14.677], [-5.296, -5.692, 14.673], [-1.49, -0.059, 14.824], [-8.453, -7.763, 14.948], [-3.864, -0.232, 16.163], [-4.003, -7.549, 16.256], [-7.299, -5.783, 16.4], [-3.75, -3.912, 15.842], [-7.258, -2.067, 16.296], [-4.906, -2.243, 17.611], [-1.628, -0.027, 17.635], [-8.393, -7.827, 17.667], [-4.946, -5.525, 17.645], [-1.889, -3.903, 17.677], [-6.092, -0.294, 18.968], [-6.119, -7.593, 19.11], [-2.784, -5.961, 19.158], [-6.409, -3.833, 19.082], [-2.779, -1.878, 19.13], [-4.965, -2.123, 20.601], [-1.51, -0.021, 20.502], [-8.459, -7.962, 20.52], [-5.038, -5.528, 20.543], [-1.821, -3.89, 20.563], [-3.668, -0.22, 22.04], [-4.043, -7.516, 21.923], [-7.412, -5.923, 21.862], [-3.827, -3.829, 22.302], [-7.236, -2.03, 21.972]]}}, {"contact_face": "(10-10)", "contact_strains_percent": [4.0, 3.9], "area_angstrom2": 48.6, "formula": "As36B36Ir12Sn15", "electron_barrier_eV": 1.67, "hole_barrier_eV": 0.09, "interface_energy_J_per_m2": 1.22, "k_mesh": [4, 4, 1], "largest_force_eV_per_angstrom": 0.077, "relaxation_settled": true, "thickest_mixed_layer_angstrom": 0.1, "contact_atoms": 27, "contact_atoms_over_3.6_angstrom_from_the_semiconductors": 15, "structure_from_the_learned_potential": {"lattice_angstrom": [[3.384, 4.786, 0.0], [-6.769, 4.786, 0.0], [2.723, -2.236, 32.193]], "species": ["Sn", "Sn", "Ir", "Ir", "Ir", "Ir", "Sn", "Sn", "B", "Sn", "As", "B", "B", "As", "As", "B", "B", "As", "As", "B", "B", "As", "As", "B", "B", "As", "As", "B", "B", "As", "B", "As", "B", "As", "B", "As", "B", "As", "B", "As", "B", "As", "B", "As", "B", "As", "B", "As", "B", "As", "B", "As", "B", "As", "B", "As", "B", "As", "B", "As", "B", "As", "B", "As", "B", "As", "B", "As", "B", "As", "As", "B", "B", "B", "As", "As", "B", "As", "As", "B", "As", "Sn", "Sn", "Sn", "Sn", "Ir", "Ir", "Ir", "Ir", "Sn", "Sn", "Sn", "Sn", "Ir", "Ir", "Ir", "Ir", "Sn", "Sn"], "cartesian_positions_angstrom": [[-2.58, 4.079, -14.462], [0.544, 1.752, -14.57], [-3.559, 6.512, -13.841], [-5.2, 4.065, -13.776], [-1.966, 1.649, -13.523], [-0.302, 3.864, -12.788], [2.462, 4.087, -12.73], [-1.207, 6.461, -12.417], [-1.47, 2.414, -11.769], [-4.559, 5.502, -11.665], [0.083, 3.585, -10.265], [-1.652, 7.2, -10.178], [-1.668, 2.501, -10.132], [-3.409, 8.337, -10.152], [-3.403, 3.679, -10.061], [-5.065, 7.08, -10.048], [0.029, 4.826, -8.524], [-1.688, 1.23, -8.518], [-1.681, 5.988, -8.509], [3.365, 4.781, -8.463], [-3.381, 4.81, -8.374], [-5.091, 5.959, -8.372], [0.006, 3.604, -6.808], [-1.683, 2.395, -6.788], [-1.682, 7.183, -6.788], [-3.394, 8.368, -6.771], [-3.372, 3.59, -6.737], [1.68, 2.393, -6.73], [-3.381, 4.787, -5.061], [-1.691, 5.988, -5.086], [0.0, -0.006, -5.076], [-5.08, 5.98, -5.057], [0.0, 4.791, -5.094], [-1.685, 1.199, -5.088], [-1.692, 7.18, -3.384], [-3.384, 3.59, -3.384], [-5.077, 7.18, -3.384], [-3.384, 8.376, -3.384], [-1.692, 2.393, -3.384], [0.0, 3.59, -3.384], [-3.384, 4.786, -1.692], [-1.692, 5.983, -1.692], [-6.769, 4.786, -1.692], [-5.077, 5.983, -1.692], [0.0, 4.786, -1.692], [-1.692, 1.197, -1.692], [-1.692, 7.18, 0.0], [-3.384, 3.59, 0.0], [1.692, 2.393, 0.0], [-3.384, 8.376, 0.0], [-1.692, 2.393, 0.0], [0.0, 3.59, 0.0], [-3.384, 4.786, 1.692], [-1.692, 5.983, 1.692], [0.0, 0.0, 1.692], [-5.077, 5.983, 1.692], [0.0, 4.786, 1.692], [1.692, 5.983, 1.692], [-1.692, 7.18, 3.384], [-3.384, 3.59, 3.384], [-5.077, 7.18, 3.384], [-3.384, 8.376, 3.384], [-1.692, 2.393, 3.384], [0.0, 3.59, 3.384], [-3.385, 4.77, 5.11], [-1.686, 5.969, 5.083], [-0.014, 0.022, 5.023], [-5.08, 5.974, 5.054], [0.005, 4.773, 5.098], [-1.701, 1.21, 5.105], [-3.417, 8.386, 6.659], [1.659, 2.389, 6.71], [-1.71, 7.197, 6.745], [-1.653, 2.43, 6.806], [0.018, 3.652, 6.856], [-3.377, 3.574, 6.853], [3.37, 4.775, 8.309], [-5.094, 5.965, 8.391], [-2.001, 6.224, 8.523], [-3.445, 4.787, 8.52], [-1.382, 1.422, 8.63], [-0.061, 5.265, 9.886], [-3.474, 7.945, 9.92], [-3.514, 4.273, 10.919], [-0.239, 1.902, 11.157], [-4.423, 6.695, 12.04], [-0.998, 4.269, 12.11], [-6.035, 4.338, 12.124], [0.597, 6.71, 12.126], [1.579, 4.335, 13.171], [-1.918, 6.694, 13.061], [-5.258, 5.62, 14.377], [-1.906, 3.051, 14.411], [-0.966, 0.699, 15.507], [-4.518, 3.192, 15.331], [0.622, 3.162, 15.434], [-2.717, 5.481, 15.33], [-3.656, 7.746, 16.476], [-0.172, 5.634, 16.158]]}, "structure_relaxed_in_r2scan": {"lattice_angstrom": [[3.384, 4.786, 0.0], [-6.769, 4.786, 0.0], [2.742, -2.263, 32.013]], "species": ["Sn", "Sn", "Ir", "Ir", "Ir", "Ir", "Sn", "Sn", "B", "Sn", "As", "B", "B", "As", "As", "B", "B", "As", "As", "B", "B", "As", "As", "B", "B", "As", "As", "B", "B", "As", "B", "As", "B", "As", "B", "As", "B", "As", "B", "As", "B", "As", "B", "As", "B", "As", "B", "As", "B", "As", "B", "As", "B", "As", "B", "As", "B", "As", "B", "As", "B", "As", "B", "As", "B", "As", "B", "As", "B", "As", "As", "B", "B", "B", "As", "As", "B", "As", "As", "B", "As", "Sn", "Sn", "Sn", "Sn", "Ir", "Ir", "Ir", "Ir", "Sn", "Sn", "Sn", "Sn", "Ir", "Ir", "Ir", "Ir", "Sn", "Sn"], "cartesian_positions_angstrom": [[-2.527, 4.1, -14.448], [0.536, 1.71, -14.528], [-3.582, 6.513, -13.868], [-5.12, 4.04, -13.762], [-1.976, 1.644, -13.516], [-0.3, 3.857, -12.809], [2.496, 4.09, -12.714], [-1.245, 6.435, -12.396], [-1.501, 2.351, -11.757], [-4.532, 5.506, -11.66], [0.062, 3.565, -10.255], [-1.644, 7.203, -10.181], [-1.678, 2.488, -10.122], [-3.419, 8.324, -10.152], [-3.398, 3.677, -10.045], [-5.077, 7.075, -10.041], [0.026, 4.811, -8.524], [-1.7, 1.22, -8.497], [-1.68, 5.99, -8.492], [3.359, 4.78, -8.453], [-3.381, 4.816, -8.361], [-5.098, 5.955, -8.356], [0.0, 3.601, -6.803], [-1.688, 2.392, -6.781], [-1.684, 7.183, -6.78], [-3.397, 8.364, -6.766], [-3.373, 3.59, -6.73], [1.673, 2.395, -6.723], [-3.384, 4.788, -5.056], [-1.692, 5.988, -5.081], [-0.002, -0.006, -5.074], [-5.082, 5.98, -5.054], [-0.002, 4.792, -5.09], [-1.687, 1.198, -5.084], [-1.692, 7.18, -3.384], [-3.384, 3.59, -3.384], [-5.077, 7.18, -3.384], [-3.384, 8.376, -3.384], [-1.692, 2.393, -3.384], [0.0, 3.59, -3.384], [-3.384, 4.786, -1.692], [-1.692, 5.983, -1.692], [-6.769, 4.786, -1.692], [-5.077, 5.983, -1.692], [0.0, 4.786, -1.692], [-1.692, 1.197, -1.692], [-1.692, 7.18, 0.0], [-3.384, 3.59, 0.0], [1.692, 2.393, 0.0], [-3.384, 8.376, 0.0], [-1.692, 2.393, 0.0], [0.0, 3.59, 0.0], [-3.384, 4.786, 1.692], [-1.692, 5.983, 1.692], [0.0, 0.0, 1.692], [-5.077, 5.983, 1.692], [0.0, 4.786, 1.692], [1.692, 5.983, 1.692], [-1.692, 7.18, 3.384], [-3.384, 3.59, 3.384], [-5.077, 7.18, 3.384], [-3.384, 8.376, 3.384], [-1.692, 2.393, 3.384], [0.0, 3.59, 3.384], [-3.378, 4.777, 5.098], [-1.683, 5.974, 5.075], [-0.007, 0.028, 5.024], [-5.074, 5.98, 5.068], [0.005, 4.786, 5.103], [-1.693, 1.208, 5.096], [-3.391, 8.394, 6.653], [1.686, 2.41, 6.746], [-1.695, 7.204, 6.722], [-1.656, 2.43, 6.786], [0.018, 3.639, 6.863], [-3.37, 3.578, 6.82], [3.415, 4.791, 8.307], [-5.056, 5.954, 8.423], [-1.95, 6.208, 8.503], [-3.411, 4.781, 8.504], [-1.389, 1.391, 8.612], [-0.042, 4.995, 9.692], [-3.326, 7.989, 9.9], [-3.497, 4.177, 10.854], [-0.386, 1.863, 11.13], [-4.553, 6.602, 11.769], [-0.986, 4.294, 12.056], [-6.047, 4.297, 12.143], [0.501, 6.603, 12.027], [1.594, 4.25, 13.064], [-2.046, 6.647, 12.976], [-5.182, 5.703, 14.262], [-1.996, 2.998, 14.248], [-0.949, 0.68, 15.358], [-4.588, 3.22, 15.216], [0.536, 3.184, 15.286], [-2.692, 5.453, 15.264], [-3.716, 7.713, 16.354], [-0.151, 5.69, 16.02]]}}], "notes_on_the_results": {"notes": ["in cell 2 the two interfaces together are rich in the semiconductor's anions, as the search could choose among a face's endings and add atoms; a real contact with fewer to draw on could have another barrier", "at hole barriers under 0.23 eV the Fermi level is inside r²SCAN's own valence band, whose holes may hold the barrier up", "the search could add or remove atoms at the chemical potentials given, as if from a reservoir, and the interface energy includes what that gained; had the two crystals been their only source, with pure elements left over, the same cells would give 1.36 J/m², or less if those elements reacted in turn"]}, "run_times": ["structure search with the learned potential PET-MAD, 3 runs (99 to 164 atoms): 638 to 975 s each on 16 vCPUs (AMD EPYC).", "r²SCAN relaxation in our DFT code, 3 runs (99 to 164 atoms): 109 to 180 s each on 16 vCPUs (AMD EPYC).", "r²SCAN single point in our DFT code (164 atoms): 1,873 s on 16 vCPUs (Intel Xeon).", "r²SCAN single point in our DFT code, 2 runs (99 to 156 atoms): 81 to 238 s each on 16 vCPUs (AMD EPYC)."]}